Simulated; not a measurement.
{"formula": "Bi2Se3", "space_group": "R-3m", "property": "point defect", "of": {"defect": "Se on Bi's site"}, "method": {"name": "HSE06 supercell at one k-point, with the atoms relaxed from where r²SCAN+rVV10 left them after a search in PBEsol, and corrected for its size, with r²SCAN+rVV10's changes of energy in a larger supercell of 95 atoms", "program": "VASP 6.6.1, with our DFT code for the band gap and the permittivities, and pydefect 0.10.1 for the correction", "known_error": "This sort of defect wasn't checked systematically, but donors' levels deeper than 0.1 eV were 0.3 eV from measured ones on average, and anion vacancies' 0.5 eV; those tests had no larger supercell and no relaxation in the hybrid."}, "notes": ["Charges from +1 to −1 were calculated, in a supercell of 50 atoms whose images lie 11.0 Å apart. There, at one mean-value k-point, away from Γ, VASP relaxed twelve defect structures with PBEsol, and then, with r²SCAN+rVV10, the best at each charge that the defect held. A relaxation stops, often at its first step in the second functional, once it is predicted to gain under 4 meV more in the first or 8 meV in the second, and that gain is counted. One that runs out of steps may have up to 50 meV left. The size correction (after Kumagai and Oba) uses a static permittivity of 14 to 81 by axis.", "The remaining notes are on the crystal's structure and ground state.", "Without spin–orbit coupling, the gap in r²SCAN+rVV10 of a compound of Pb, Bi or Po can be far wider than the real one, as it is in PbTe and Bi₂Te₃.", "With spin–orbit coupling a gap in r²SCAN+rVV10 is usually too narrow, so it needn't be nearer the real one than the gap without."], "caution": "Some of these results are doubtful; see the notes after them.", "values": {"host_band_gap_eV": 0.79, "further_charges_may_be_stable": true}, "structure": {"cell": {"a": 4.144, "c": 29.345}, "sites": [["Bi", "6c", 0, 0, 0.3992], ["Se", "3a", 0, 0, 0], ["Se", "6c", 0, 0, 0.2145]], "relaxed_in": "r²SCAN+rVV10", "starting_structure": "a measured one from the Crystallography Open Database"}, "ground_state": {"method": "r²SCAN+rVV10", "program": "our DFT code", "energy_above_hull_meV_per_atom": 0, "magnetic_order": "none"}, "notes_on_the_results": {"notes": ["VASP then relaxed the perfect cell and three of the defect's structures in HSE06, on the same lattice but without dispersion forces. The perfect cell's atoms moved by up to 0.04 Å, which gained 0.06 eV, and the defect's structures were given the same moves beforehand. The valence-band top is the perfect cell's highest level, moved by r²SCAN's step from its k-point to the true top. The gap of 0.79 eV is HSE06's by our DFT code on r²SCAN's structure, less the 0.03 eV by which relaxing narrowed it at the cell's k-point. Spin–orbit coupling is left out, and may narrow that gap by up to about 1 eV.", "With r²SCAN+rVV10, VASP also relaxed the states that are stable or nearly so in a larger supercell, of 95 atoms whose images lie 14.3 Å apart, and corrected them likewise. That changed their energies by −0.03 eV at +1, −0.04 eV at 0 and 0.00 eV at −1. HSE06 wasn't run in that cell, and its energies at those charges are given the same changes.", "As the Fermi level rises through the gap, the defect's charge goes from +1 to −1. (+1/−1) lies 0.58 eV above the valence-band top and 0.22 eV below the conduction-band bottom. It takes more than one electron at once, but there the charge 0 lies 0.06 eV higher, so near that a negative U isn't shown.", "Counting from the valence-band top, the study from r²SCAN+rVV10's energies, in HSE06's gap of 0.82 eV on r²SCAN's structure, has (+1/−1) at 0.40 eV.", "At a charge of +1, it has 3 Se at 2.39 Å, where Bi had 6 Se at 2.84 to 3.07 Å, and lies 0.4 Å off the site. At a charge of −1, it has 3 Se at 2.51 to 2.61 Å, where Bi had 6 Se at 2.84 to 3.07 Å, and lies 1.3 Å off the site.", "The defect's own relaxation in HSE06 gained 0.17 eV at +1, 0.02 eV at 0 and 0.01 eV at −1.", "The following capture's numbers are only for information, and aren't settled, since one of its two states isn't counted as stable. At a charge of −1 the defect can capture a hole from the valence-band top, which frees 0.51 eV. The atoms then move, by 10.6 amu^½ Å in mass-weighted distance, and give 0.62 eV to phonons, which is more than that, so it gives off no light. Of that relaxation, 0.06 eV is the correction for the cell's size, mostly for the ions' polarisation beyond it. The motion and its forces are only those within the cell. By the forces that set off that motion, the phonons' mean energy is 6 meV, and so the Huang–Rhys factor is 108. The two states' parabolas cross 0.00 eV up, which is the classical barrier to capture without light. Any error in HSE06's gap passes into these energies. This capture is at the level (0/−1), 0.51 eV above the valence-band top and 0.28 eV below the conduction-band bottom. That isn't among the levels above, since the state at a charge of 0 misses being stable by 0.06 eV where it comes nearest. In that state, with one unpaired electron and 72% of the atoms' spin on two Se, it has 3 Se at 2.35 to 3.03 Å, where Bi had 6 Se at 2.84 to 3.07 Å, and lies 0.4 Å off the site.", "Places off the site weren't searched at a charge of +1, and so small an ion may lie lower at one. Only the nearest neighbours are listed, so longer bonds may be left out."]}, "run_times": {"this_property": ["Our DFT code, r²SCAN single point, 2 runs (5 atoms): 5 s (100 k-points) and 8 s (338 k-points) on 4 vCPUs (AMD EPYC).", "Our DFT code, r²SCAN single point with band energies, 3 runs (5 atoms): from 4 s (121 k-points, bands at 4 k-points) to 13 s (200 k-points, bands at 104 k-points) on 4 vCPUs (AMD EPYC), summing to 25 s.", "Our DFT code, HSE06 single point with band energies (5 atoms, 121 k-points, bands at 4 k-points): 66 s on 16 vCPUs (AMD EPYC).", "Our DFT code, r²SCAN DFPT Γ-point phonons, permittivity and Born charges with their ground state (5 atoms, 338 k-points, further k-points of its own for the field's response): 59 s on 16 vCPUs (AMD EPYC).", "pydefect, finite-size charge corrections, 16 runs: 2 to 4 s each on 4 vCPUs, summing to 44 s.", "Its runs, timed or not, include those on the perfect crystal, and the semilocal search for the defect's structures."]}}